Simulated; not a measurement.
{"formula": "Y2MnIr4Ga3", "space_group": "P-4m2", "property": "orbital make-up of the electronic states", "method": {"name": "r²SCAN, with Löwdin's projections of the states", "program": "our DFT code", "known_error": "In our tests on 61 crystals, our DFT code and VASP agreed within 0.05 eV on a centre and 1 point on a share nine times in ten, but another choice of orbitals often changes a share by 10 to 60% of itself, and typically moves a centre by 0.1 eV, or by 0.3 for an early metal's d and 0.7 for a metal's p."}, "notes": ["Our DFT code projects the states on free atoms' orbitals, made orthogonal by Löwdin's method, and our own script averages over energy, so counts and shares are approximate.", "A shell's centre is the mean energy of the middle 80% of its filled states, over all its element's atoms, and its marks are the means around their 10% and 90% points. Its count includes its share of the bonds, so a formally empty shell has one too.", "Energies are from the Fermi level, and states are counted down to −12 eV, or −17 for Y 4d, Ga 4s and Ga 4p. A shell may have gaps between its marks, so its centre is a mean and needn't be a level. Weight in a distant band can pull a mark far out, and the centre too.", "Densities of states are of both spins, and are converged to about 5%, except beside narrow peaks and in dips. Those at the Fermi level are averaged over about 0.1 eV, so beside a steep edge they take in its tail.", "The rest of the states lies in shells that aren't named, such as most elements' outer s, or in no orbital, as between the atoms. Most metals' empty p shells aren't projected on, so their neighbours' counts and shares take in part of that weight.", "The d shell of Y is wide enough to take in part of the neighbours' states, so its weight in the filled states and at the Fermi level can be too high.", "These states are calculated without spin–orbit coupling, which would split Ir 5d.", "The remaining notes are on the crystal's structure and ground state.", "r²SCAN can give a metal moments that are too large, or that the real one lacks, and can choose the wrong order."], "values": {"filled_shells": {"Y 4d": {"electrons_per_atom": 1.8, "centre_eV": -2.86, "lower_mark_eV": -6.7, "upper_mark_eV": -0.5}, "Mn 3d": {"electrons_per_atom": 5.5, "centre_eV": -3.01, "lower_mark_eV": -4.5, "upper_mark_eV": -1.2}, "Ir 5d": {"electrons_per_atom": 8.1, "centre_eV": -2.71, "lower_mark_eV": -4.6, "upper_mark_eV": -1.2}, "Ga 4s": {"electrons_per_atom": 1.2, "centre_eV": -7.38, "lower_mark_eV": -8.9, "upper_mark_eV": -2.8}, "Ga 4p": {"electrons_per_atom": 2.3, "centre_eV": -3.55, "lower_mark_eV": -5.8, "upper_mark_eV": -0.8}}, "states_at_the_fermi_level_per_eV_per_atom": 0.36, "mean_states_per_eV_per_atom_in_ranges_from_the_fermi_level": {"−1.5 to 0 eV": 0.63, "−0.3 to 0 eV": 0.38, "0 to 0.3 eV": 0.46, "0 to 1.5 eV": 0.51}, "shares_at_the_fermi_level_percent": {"Ir 5d": 30, "Y 4d": 24, "Ga 4p": 24, "Mn 3d": 7, "Ga 4s": 4, "the rest": 11}, "states_at_the_fermi_level_per_eV_per_atom_of_its_element": {"Y 4d": 0.44, "Mn 3d": 0.25, "Ir 5d": 0.27, "Ga 4s": 0.044, "Ga 4p": 0.29}}, "structure": {"cell": {"a": 4.199, "c": 10.168}, "sites": [["Y", "2g", 0, 0.5, 0.2657], ["Mn", "1a", 0, 0, 0], ["Ir", "1c", 0.5, 0.5, 0.5], ["Ir", "1d", 0, 0, 0.5], ["Ir", "2g", 0, 0.5, 0.8665], ["Ga", "1b", 0.5, 0.5, 0], ["Ga", "2g", 0, 0.5, 0.6274]], "relaxed_in": "r²SCAN", "starting_structure": "a calculated one from the Alexandria database"}, "ground_state": {"method": "r²SCAN", "program": "our DFT code", "energy_above_hull_meV_per_atom": 26, "magnetic_order": "antiferromagnetic"}, "notes_on_the_results": {"notes": ["Within 1.5 eV of the Fermi level the density of states, per eV and atom and averaged over about 0.1 eV, is highest (1.25) at the lower end of that range. Within 1.5 eV of the Fermi level it is lowest (0.32) at the upper end of that range."]}, "run_times": {"this_property": ["Our DFT code, r²SCAN single point with density of states (20 atoms, 144 k-points, 847-point k-mesh for the density of states, spin-polarised): 3.4 min on 16 vCPUs (Intel Xeon)."]}}